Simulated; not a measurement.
{"fragment": "CH2C(C)NH2", "formula": "C3H4N", "face": "CoSi₂(110)", "about": "Part of a network of reactions for the thermal atomic layer deposition of CoSi2 on itself. The slab was cut from the crystal at rev-vdW-DF2's lattice (a = 5.349 Å), and is 7.6 Å thick, with its lowest 60% of atoms held and Co and Si outermost. In rev-vdW-DF2 its surface energy is 16% above that of the lowest face that was tried, (111), at chemical potentials midway between those of the film's equilibria with its two neighbouring solids. In rev-vdW-DF2's tests of this slab with Cl, CO and an adatom, a finer k-mesh than the energies' moved an energy of adsorption by up to 0.03 eV (1.8%), a wider cell (where the site was the same) by 0.02 eV (1.3%), and more held layers by 0.03 eV (1.8%), where the percentages are of those energies' mean size.", "method": "Plane-wave PAW DFT. rev-vdW-DF2 made the structures and vibrations, from starts that learned potentials proposed, and r²SCAN+rVV10, optB88-vdW and RPBE are single points on those structures. optB88-vdW is close kin to rev-vdW-DF2, so their agreement shows little, and RPBE has no dispersion, so it binds large fragments too weakly. A star marks what is adsorbed. Each fragment is alone in its cell on a clean face, where a film that grows is crowded and rough. Energies are electronic, with no zero-point energy unless they say so. The slab is Co30Si60, with its lowest 54 atoms held, in a cell of 1.21 nm² by 25 Å, with a dipole correction. Its k-mesh is 2×2 shifted for structures and 3×3 shifted for energies, which are extrapolated from a Gaussian smearing of 0.2 eV. Each energy had a search for lower electronic states. rev-vdW-DF2's also tested for a magnet, and the other methods have spin only where it found one. Free molecules and solids were relaxed in rev-vdW-DF2 too, in cells and meshes of their own, and each method has one cutoff for them and the slab. Atoms count as bonded within 1.22 times the sum of their covalent radii plus 0.1 Å, and hollows of different stacking aren't told apart. Wavenumbers are with the slab held still, so by the reduced mass the stretch of a bond to one of its atoms is too low, by up to about half where that atom is much the lighter.", "search": "The learned potential PET-MAD relaxed 112 starts, which were made by docking it at random sites. It then tried 64 changes to the lowest. Another learned potential relaxed 144 more starts. DFT relaxed 5 of the proposed structures.", "known_errors": ["Against 9 binding energies of H, O and small molecules on Ru, Rh and Ir, derived from measurements, the mean absolute error was 0.33 eV (29% of the mean size) in rev-vdW-DF2, 0.49 (43%) in r²SCAN+rVV10, 0.33 (29%) in optB88-vdW and 0.29 (25%) in RPBE. In rev-vdW-DF2, all of them were too strong. RPBE's error is mostly that of NH₃ and two alkanes, which it binds too weakly or not at all. In rev-vdW-DF2, 7 differences between them of over 0.2 eV (0.61 on average) were 25% off, and 100% had the right sign. So rev-vdW-DF2 missed our pass mark (0.2 eV and 25%, with differences under 50% off and 85% right in sign). Trends between faces are barely tested. No measured case had a halogen, a precursor or a large ligand, or was on Mo or a compound.", "A random 75 early fragments were searched again, about three times as hard and from another seed. In rev-vdW-DF2 that found a state over 0.1 eV lower (3% of a mean formation energy) in 6 of them, by at most 0.8 eV. The larger ones among them had had about 50 to 65 starts on PET-MAD, where later ones have 112."], "first_starts_that_became_something_else_on_PET-MAD": {"cyclo[C(NH2)CCH2]*": 4}, "formation_energy_eV": {"reaction": "3 CH4(g) + NH3(g) → CH2C(C)NH2* + 5.5 H2(g)", "rev-vdW-DF2": 3.42, "r²SCAN+rVV10": 3.64, "optB88-vdW": 3.44, "RPBE": 5.01, "range": "1.59 eV, 41% of their mean size (0.22 eV without RPBE)", "signs": "agree"}, "in_rev-vdW-DF2": {"bonded": "C to 2 Si; C to 1 Co and 1 Si; H to 1 Co; N to 1 Si", "bonds_to_the_slab_Å": {"C1–Si(s)": [1.89, 1.9], "C3–Si(s)": [2.0], "C3–Co(s)": [2.24], "H4–Co(s)": [1.81], "N6–Si(s)": [2.1]}, "own_bonds_Å": {"C1–C2": 1.36, "C2–C3": 1.48, "C3–H4": 1.15, "C3–H5": 1.1, "C2–N6": 1.46, "N6–H7": 1.03, "N6–H8": 1.03}, "bader_charge_e": -1.95, "bader_charges_e": {"C1": -1.28, "C2": 0.23, "C3": -0.58, "H4": 0.01, "H5": 0.04, "N6": -1.16, "H7": 0.39, "H8": 0.4}, "work_function_eV": {"clean": 5.09, "with_it": 4.32}, "d_band_centre_of_the_bonded_atoms_when_clean_eV": -1.17, "largest_move_of_a_slab_atom_Å": 0.39, "wavenumbers_cm-1": "194 209 272 359 383 432 489 618 638 697 721 842 978 1002 1072 1128 1198 1408 1484 1540 2442 2937 3247 3355", "poses_and_their_eV_above_it_on_the_structures_mesh": [["C to 2 Si; C to 1 Co and 1 Si; H to 1 Co; N to 1 Si", 0.0], ["C to 2 Si; C to 1 Co and 1 Si; H to 1 Co", 0.06], ["C to 2 Si; C to 1 Si; N to 1 Co", 0.12], ["C to 2 Si; C to 1 Si; N to 1 Co", 0.14], ["C to 2 Si; C to 1 Co", 0.32]], "structure_Å": "C1 0.00 0.00 1.02; C2 0.27 -1.23 1.54; C3 -0.71 -2.34 1.58; H4 -1.76 -1.93 1.76; H5 -0.58 -3.06 2.41; N6 1.63 -1.70 1.77; H7 1.67 -2.45 2.47; H8 2.27 -0.95 2.04; Si(s) -1.58 0.16 -0.04; Si(s) 1.15 1.07 -0.03; Co(s) -2.32 -2.07 0.05; Si(s) -0.46 -3.45 -0.07; Si(s) 2.41 -2.36 -0.07"}, "run_times": ["a search for a fragment's poses with the learned potential PET-MAD (98 atoms): 654 s on 16 vCPUs (AMD EPYC).", "relaxations with a learned potential, and not DFT (98 atoms): 29 s on one shared H100.", "rev-vdW-DF2 relaxation of a slab, 6 runs (90 to 98 atoms): 25 to 171 s each on 16 vCPUs (AMD EPYC, Intel Xeon).", "rev-vdW-DF2 single point on a slab, with a search for lower electronic states, 4 runs (90 to 98 atoms): 59 to 470 s each on 16 vCPUs (AMD EPYC, Intel Xeon).", "r²SCAN+rVV10 single point on a slab, with a search for lower electronic states, 2 runs (90 to 98 atoms): 132 to 188 s each on 16 vCPUs (AMD EPYC).", "optB88-vdW single point on a slab, with a search for lower electronic states, 2 runs (90 to 98 atoms): 53 to 154 s each on 16 vCPUs (AMD EPYC, Intel Xeon).", "RPBE single point on a slab, with a search for lower electronic states, 2 runs (90 to 98 atoms): 38 to 46 s each on 16 vCPUs (AMD EPYC).", "rev-vdW-DF2 force constants of an adsorbate by finite differences in the DFT code, 2 runs (98 atoms): 348 to 518 s each on 16 vCPUs (AMD EPYC)."]}